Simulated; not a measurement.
{"formula": "Cs3Tl3VBr8", "space_group": "R-3m", "property": "magnetic ground state among collinear orders", "method": {"name": "r²SCAN+U+rVV10 (U = 1 eV on V)", "program": "dft", "known_error": "On oxides and halides with a U in our tests, it told rightly whether a magnet has a net moment or is an antiferromagnet in 158 of 184, missed measured ordered moments by 0.3 μB on average, and gave an order to 10 of 11 that really have none. Its competing phases and elements may have used any of our builds. Put on one zero, their energies agreed within 0.13 meV per atom in nine of ten, but about one magnetic run in fifty ended in another state."}, "notes": ["The moments are spins alone, and a site's is that within a sphere whose radius is about 0.4 of its atom's shortest bond.", "The values with spin–orbit coupling rest on a further run, with no atom moved and the spins started along c. All the others leave it out.", "In our tests on five chlorides and bromides, the gap in r²SCAN with a U was up to 1.5 eV too narrow.", "With spin–orbit coupling a gap in r²SCAN+U+rVV10 is usually too narrow, so it needn't be nearer the real one than the gap without."], "caution": "Some of these results are doubtful; see the notes after them.", "structure": {"cell": {"a": 9.854, "c": 22.157}, "sites": [["Cs", "9d", 0.5, 0, 0.5], ["Tl", "9e", 0.5, 0, 0], ["V", "3b", 0, 0, 0.5], ["Br", "6c", 0, 0, 0.2587], ["Br", "18h", 0.1291, 0.8709, 0.5712]], "relaxed_in": "r²SCAN+U+rVV10 (U = 1 eV on V)", "starting_structure": "a calculated one from the Alexandria database"}, "values": {"magnetic_order": "antiferromagnetic", "kind_of_order_is_decided_in_this_method": false, "net_moment_μB_per_formula_unit": 0.0, "site_moments_μB": {"V": [2.64, -2.64]}, "with_spin_orbit": {"sizes_of_spin_moments_μB": {"V": 2.63}}, "without_it_on_the_same_k_points": {"sizes_of_spin_moments_μB": {"V": 2.64}}, "list_of_orders": [{"order": "the ground state's order (spins opposed in all of the V–V pairs at 9.32 Å)", "energy_meV_per_magnetic_atom": -0.3}, {"order": "spins opposed in 2/3 of the V–V pairs at 9.32 Å", "energy_meV_per_magnetic_atom": -0.2}, {"order": "spins opposed in 1/3 of the V–V pairs at 9.32 Å", "energy_meV_per_magnetic_atom": -0.1}, {"order": "parallel spins", "energy_meV_per_magnetic_atom": 0}]}, "ground_state": {"method": "r²SCAN+U+rVV10", "program": "dft", "energy_above_hull_meV_per_atom": 89}, "notes_on_the_results": {"notes": ["By their coarse meshes of k-points, the list's energies can be several meV off.", "The magnetic order is undecided, since the lowest states are too close to rank with confidence. One of them has a net moment of 3.0 μB per formula unit, and the values are for another. Spins are opposed in all of the V–V pairs at 9.32 Å and in none at 9.85 Å. The spins form alternating (001) layers, 7.4 Å apart. With its spins parallel, the net moment is 3.00 μB per formula unit, which counts the spin outside the spheres too. The spins lie 9.3 Å or more apart and hardly couple, so they would be paramagnetic at all but the lowest temperatures.", "This is the lowest state found from five collinear starts. The list's distances and energies, per V, are from rougher runs with fewer k-points, on the structure relaxed from parallel spins. With the full k-points, and relaxed only where that promised a gain, this state lies 0.3 meV per V below parallel spins. Relaxing this order promised next to no gain, so its structure is the one to which the parallel start relaxed. The gap depends on the order: in r²SCAN+U+rVV10 and on the same k-points, another state, with a net moment of 3.0 μB per formula unit, has a gap that is 0.09 eV narrower. The list leaves out the state without moments, which lies at +3123.", "The ground state's band edges weren't searched for again with spin–orbit coupling, so its gap with that may be too wide."]}}